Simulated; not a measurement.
{"material": "amorphous Si₅₁Al₂₇B₂₂ oxynitride with 5% N", "family": "silicate glasses and oxynitrides", "design": {"base": "Si", "second": "B", "second_percent": 22, "third": "Al", "third_percent": 27, "fourth": null, "fourth_percent": 0, "nitrogen": 5}, "nominal_atomic_percent": {"Al": 9.96, "B": 8.11, "N": 3.16, "O": 59.97, "Si": 18.8}, "method": "One cell of this glass, which learned potentials quenched from the melt and DFT then relaxed. One cell's values scatter about the glass's. Springs kept the hot anions from pairing. So fast a quench leaves more disorder than a real glass has, and the composition may really crystallise or unmix. VASP then calculated the cells in r²SCAN+rVV10 at one k-point, without spin. A cell counts as relaxed if no force is over 0.15 eV/Å. A learned potential proposes how the ions follow a strain or a field, and directions in which it slides are pinned. That can leave one cell's modulus a fifth too high. The moduli are Voigt's averages, an upper bound. Neighbours are counted within 1.32 times the cation's usual distance to its three nearest anions, and their means are over the cations. The mean bond length averages each kind of bond's median. The formation energy is from the elements' crystals and molecules, whose runs had their own cutoff and k-meshes, with no correction. The electrons' responses are plain r²SCAN's. The spectrum is of independent electrons on a finer mesh, with the empty bands raised by HSE06's shift. Tauc's line is fitted where α is 30,000 to 200,000 per cm, and no gap is given where it ends well below the cells' lowest transitions. The index is at 633 nm, from ε∞ in a finite field, with that spectrum's dispersion.", "check_against_measurements": {"summary": "Against measurements on dense films and bulk glasses of oxides and oxynitrides, this method's mean error, and its root-mean-square error in a change, were: density 1% low and 5% (45 cases); Young's modulus 18% low and 21% (29 cases); index 1% high and 3% (34 cases); dielectric constant κ 3% low and 37% (76 cases); Tauc gap 13% low and 23% (31 cases, and 1 with no value). Over amorphous materials of all sorts, they were 1% high and 2% for 50 bond lengths, and 1% high and 13% for 53 coordination numbers. No formation energy or thermal conductivity was compared.", "properties": {"density": {"bar": "met", "least_change_taken_as_resolved": "12%"}, "Young's modulus": {"bar": "missed, with an error in a change of 21% (23% among films), against a bar of 11% and 64% for predicting no change", "least_change_taken_as_resolved": "26%"}, "refractive index": {"bar": "missed, with an error in a change of 4.1% among films, against a bar of 3.5% and 19% for predicting no change", "least_change_taken_as_resolved": "7%"}, "dielectric constant κ": {"bar": "missed, with an error in a change of 37% (45% among films), against a bar of 15% and 90% for predicting no change", "least_change_taken_as_resolved": "57%"}, "Tauc gap": {"bar": "missed, with an error in a change of 23%, against a bar of 9% and 39% for predicting no change", "least_change_taken_as_resolved": "26%"}, "mean bond length": {"bar": "missed, with an error in a change of 2.7% among films, against a bar of 2% and 22% for predicting no change", "least_change_taken_as_resolved": "4%"}, "mean coordination number": {"bar": "missed, with an error in a change of 13% (15% among films), against a bar of 10% and 69% for predicting no change", "least_change_taken_as_resolved": "17%"}}}, "atoms_in_the_cell": {"Al": 11, "B": 8, "N": 3, "O": 62, "Si": 19}, "density_g_per_cm3": 2.39, "youngs_modulus_gpa": 78.972, "mean_coordination": 3.921, "mean_bond_length_angstrom": 1.635, "formation_energy_ev_per_atom": -2.814, "bulk_modulus_gpa": 59.276, "shear_modulus_gpa": 30.898, "failures": [], "structure_from_the_learned_potential": {"cubic_cell_side_angstrom": 11.081, "positions_angstrom": {"Al": [[3.671, 4.32, 5.028], [3.73, 2.087, 2.719], [7.961, 1.307, 4.427], [5.986, 2.64, 1.475], [1.793, 3.379, 9.779], [8.469, 2.377, 7.249], [6.76, 0.365, 0.17], [9.743, 5.351, 7.02], [5.202, 2.103, 5.449], [8.915, 2.96, 0.684], [9.701, 11.065, 6.862]], "B": [[1.614, 10.974, 6.317], [11.042, 7.245, 2.373], [0.784, 4.425, 5.234], [3.522, 7.21, 4.95], [9.679, 8.977, 5.362], [5.679, 9.288, 0.961], [5.88, 0.002, 2.942], [8.253, 5.884, 10.706]], "N": [[6.374, 4.245, 2.441], [10.316, 3.568, 1.816], [10.698, 6.594, 1.158]], "O": [[6.842, 2.76, 7.684], [6.458, 8.081, 0.882], [9.545, 1.138, 8.197], [6.091, 5.443, 7.505], [6.965, 0.139, 3.782], [9.395, 2.666, 10.157], [10.84, 8.569, 2.504], [3.913, 5.201, 3.5], [4.356, 8.994, 1.436], [9.333, 1.901, 3.606], [5.571, 1.749, 10.921], [4.9, 3.607, 9.118], [9.359, 10.558, 1.675], [8.986, 6.915, 10.219], [2.178, 7.308, 5.294], [0.185, 11.022, 3.357], [3.03, 2.498, 10.513], [6.81, 2.729, 4.73], [0.7, 2.311, 9.005], [2.338, 9.607, 3.095], [0.159, 3.58, 4.406], [4.305, 1.011, 8.771], [6.916, 5.796, 10.683], [5.144, 7.55, 9.793], [0.271, 10.775, 6.547], [8.782, 6.796, 7.166], [4.721, 5.986, 0.994], [8.937, 9.301, 6.568], [0.59, 4.608, 10.767], [7.209, 8.725, 8.541], [2.05, 4.417, 5.576], [0.041, 5.612, 5.726], [7.589, 1.948, 1.106], [4.108, 7.92, 3.978], [0.63, 7.149, 9.857], [8.74, 4.421, 3.869], [2.335, 1.152, 2.572], [10.665, 5.278, 8.441], [9.292, 9.656, 4.272], [10.718, 8.121, 5.449], [3.94, 2.667, 4.351], [8.511, 1.0, 6.063], [4.798, 10.393, 3.565], [4.198, 3.413, 1.592], [4.941, 0.64, 6.294], [5.319, 1.347, 2.497], [2.556, 10.791, 7.297], [6.587, 7.732, 6.22], [5.714, 9.958, 10.541], [6.568, 5.404, 4.907], [8.952, 4.841, 0.233], [6.312, 10.438, 1.613], [8.198, 10.877, 10.463], [4.734, 3.601, 6.407], [0.488, 6.53, 3.416], [2.168, 4.904, 8.953], [10.239, 9.066, 10.829], [2.08, 0.266, 5.087], [4.285, 6.346, 5.776], [10.717, 0.444, 10.566], [9.19, 3.792, 6.676], [4.801, 9.646, 8.048]], "Si": [[10.177, 9.97, 2.911], [10.407, 7.504, 10.773], [4.776, 4.863, 2.187], [5.69, 3.873, 7.743], [10.554, 4.913, 0.87], [7.849, 8.076, 7.211], [4.432, 2.202, 9.829], [5.702, 8.979, 9.217], [4.154, 11.066, 7.534], [1.779, 0.003, 3.517], [7.13, 4.225, 3.947], [9.937, 3.36, 3.455], [5.916, 6.261, 6.102], [9.586, 10.51, 0.059], [10.433, 1.649, 9.511], [5.753, 6.86, 0.077], [0.807, 5.62, 9.347], [0.653, 6.971, 4.965], [3.909, 9.216, 2.973]]}}, "structure_relaxed_by_dft": {"cubic_cell_side_angstrom": 11.068, "positions_angstrom": {"Al": [[3.67, 4.318, 5.043], [3.724, 2.089, 2.714], [7.948, 1.298, 4.433], [5.986, 2.649, 1.478], [1.788, 3.388, 9.782], [8.469, 2.369, 7.254], [6.75, 0.375, 0.174], [9.737, 5.344, 7.003], [5.199, 2.102, 5.435], [8.905, 2.963, 0.68], [9.684, 11.042, 6.858]], "B": [[1.603, 10.963, 6.303], [11.02, 7.236, 2.357], [0.783, 4.396, 5.233], [3.516, 7.195, 4.947], [9.673, 8.962, 5.357], [5.675, 9.281, 0.954], [5.869, 0.006, 2.943], [8.24, 5.862, 10.678]], "N": [[6.369, 4.249, 2.448], [10.312, 3.56, 1.813], [10.675, 6.587, 1.144]], "O": [[6.852, 2.768, 7.708], [6.466, 8.07, 0.869], [9.548, 1.131, 8.188], [6.085, 5.444, 7.512], [6.945, 0.136, 3.8], [9.391, 2.664, 10.141], [10.804, 8.557, 2.497], [3.904, 5.199, 3.513], [4.355, 8.973, 1.436], [9.31, 1.885, 3.596], [5.568, 1.757, 10.909], [4.889, 3.612, 9.121], [9.32, 10.542, 1.664], [8.979, 6.887, 10.18], [2.173, 7.286, 5.283], [0.174, 11.007, 3.335], [3.018, 2.493, 10.523], [6.806, 2.73, 4.729], [0.712, 2.312, 8.994], [2.326, 9.589, 3.084], [0.163, 3.541, 4.409], [4.303, 1.023, 8.758], [6.898, 5.781, 10.655], [5.126, 7.541, 9.778], [0.262, 10.75, 6.529], [8.768, 6.782, 7.147], [4.722, 5.988, 1.007], [8.935, 9.292, 6.575], [0.587, 4.6, 10.736], [7.2, 8.712, 8.54], [2.047, 4.395, 5.589], [0.028, 5.592, 5.701], [7.584, 1.947, 1.11], [4.107, 7.909, 3.979], [0.64, 7.157, 9.838], [8.744, 4.41, 3.869], [2.332, 1.151, 2.557], [10.686, 5.29, 8.402], [9.272, 9.65, 4.274], [10.702, 8.101, 5.433], [3.939, 2.673, 4.345], [8.496, 0.995, 6.067], [4.772, 10.389, 3.558], [4.198, 3.417, 1.598], [4.944, 0.645, 6.289], [5.315, 1.354, 2.497], [2.549, 10.795, 7.287], [6.578, 7.733, 6.213], [5.706, 9.948, 10.533], [6.574, 5.402, 4.913], [8.933, 4.824, 0.234], [6.305, 10.431, 1.615], [8.18, 10.886, 10.428], [4.744, 3.592, 6.405], [0.491, 6.517, 3.396], [2.201, 4.904, 8.955], [10.197, 9.056, 10.795], [2.071, 0.266, 5.069], [4.281, 6.331, 5.778], [10.71, 0.443, 10.561], [9.193, 3.778, 6.673], [4.794, 9.64, 8.036]], "Si": [[10.144, 9.957, 2.901], [10.391, 7.495, 10.744], [4.773, 4.865, 2.199], [5.689, 3.872, 7.749], [10.544, 4.904, 0.864], [7.844, 8.07, 7.206], [4.419, 2.203, 9.828], [5.69, 8.972, 9.205], [4.146, 11.06, 7.526], [1.767, 0.0, 3.501], [7.132, 4.225, 3.947], [9.933, 3.339, 3.449], [5.913, 6.257, 6.104], [9.56, 10.502, 0.051], [10.433, 1.646, 9.5], [5.746, 6.848, 0.072], [0.833, 5.631, 9.322], [0.648, 6.95, 4.948], [3.897, 9.196, 2.972]]}}, "run_times": ["melt and quench on the learned potential PET-MAD-S 1.6 (with VASP's single points, to correct its pressure), 6 runs (98 to 103 atoms): 8,954 to 9,392 s each on 4 vCPUs (AMD EPYC).", "r²SCAN+rVV10 relaxation in VASP, 6 runs (98 to 103 atoms): 364 to 804 s each on 16 vCPUs (AMD EPYC).", "r²SCAN response to a field in VASP, 4 runs (98 to 103 atoms): 1,170 to 1,568 s each on 16 vCPUs (AMD EPYC).", "r²SCAN response to a field in VASP (again, by damped steps, as the Born charges had missed their sum rule), 2 runs (98 to 103 atoms): 1,223 to 2,519 s each on 16 vCPUs (AMD EPYC).", "r²SCAN+rVV10 force constants in VASP, 4 runs (98 to 103 atoms): 471 to 1,087 s each on 16 vCPUs (AMD EPYC).", "r²SCAN+rVV10 elastic constants in VASP, 6 runs (98 to 103 atoms): 653 to 1,033 s each on 16 vCPUs (AMD EPYC, Intel Xeon).", "HSE06 levels in VASP, 4 runs (98 to 103 atoms): 105 to 154 s each on 16 vCPUs (AMD EPYC).", "r²SCAN optical spectrum in VASP, 4 runs (98 to 103 atoms): 371 to 599 s each on 16 vCPUs (AMD EPYC)."]}